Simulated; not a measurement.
{"series": "Capture at the levels of B_Si–Hf_Si in α-quartz SiO₂", "what_changes": "the charge", "about": "These values are gathered from the members' own records, and the series may have further members that aren't given here. A pair of members is compared in the methods that have both. The methods disagree on it if two put it in opposite orders, each by more than any stated margin, and it's otherwise too close to tell if one is within that margin. Signs are counted likewise. A percentage is null where the mean size is within the margin. Agreement between methods doesn't show that they're right.", "quantities": [{"quantity": "the level above the valence band, in eV", "methods_and_checks": ["DFT, in supercells of 120 to 224 sites, with the screened hybrid HSE06, r²SCAN with 1/ε∞ of exact exchange (DD-r²SCAN), the middle-range hybrid HISS and plain r²SCAN. Each has its own band edges and its own curves, along the line between the two charges' minima. A small v is a vacancy. HSE06's levels passed their lab check, missing 55 measured ones, mostly in Si, Ge and GaN, by 0.13 eV on average (10% of the gap), while HISS's and r²SCAN's failed it. HSE06's differences within a host missed by 0.14 eV, nearly their own mean size, its only three in oxides were about 0.4 eV too shallow, and no gate oxide or silicon nitride was checked."], "members": [{"member": "(+1/0)", "note": "Its own record has further notes. It's outside the gap in r²SCAN. The search for starts, in HSE06 or r²SCAN, met a state well under its own lowest B_Si–Hf_Si(+1), at this charge or another, in which the host had rearranged further or another defect had formed. That state wasn't taken as a start.", "HSE06": 0.32, "DD-r²SCAN": 1.8, "HISS": 0.73}, {"member": "(0/-1)", "note": "Its own record has further notes.", "HSE06": 2.07, "DD-r²SCAN": 3.76, "HISS": 2.63, "r²SCAN": 1.31}], "agreement": {"margin": 0.03, "all methods": {"on_each_member's_sign": {"agree": 2, "disagree": 0}, "on_each_pair's_order": {"disagree": 0}}, "DD-r²SCAN against HSE06": {"on_each_member's_sign": {"agree": 2, "disagree": 0}, "on_each_pair's_order": {"disagree": 0}, "mean_difference": 1.58, "mean_absolute_difference_as_percent_of_the_mean_size": 132.6, "mean_absolute_difference_in_changes_between_members_as_percent_of_their_mean_size": 12.0}, "HISS against HSE06": {"on_each_member's_sign": {"agree": 2, "disagree": 0}, "on_each_pair's_order": {"disagree": 0}, "mean_difference": 0.485, "mean_absolute_difference_as_percent_of_the_mean_size": 40.6, "mean_absolute_difference_in_changes_between_members_as_percent_of_their_mean_size": 8.6}}}, {"quantity": "the mean of the two charges' relaxation energies, in eV", "methods_and_checks": ["DFT, in supercells of 120 to 224 sites, with the screened hybrid HSE06, r²SCAN with 1/ε∞ of exact exchange (DD-r²SCAN), the middle-range hybrid HISS and plain r²SCAN. Each has its own band edges and its own curves, along the line between the two charges' minima. A small v is a vacancy. These missed their lab check: 20 in HSE06, mostly in GaN, were too large by 0.17 eV on average (53% of their mean), as an offset and not a factor, though changes within a host were good to 28%."], "members": [{"member": "(+1/0)", "note": "Its own record has further notes. HSE06's and HISS's rest on an extended curve.", "HSE06": 1.24, "DD-r²SCAN": 1.8, "HISS": 1.57}, {"member": "(0/-1)", "note": "Its own record has further notes.", "HSE06": 1.42, "DD-r²SCAN": 1.61, "HISS": 1.56, "r²SCAN": 1.12}], "agreement": {"margin": 0.03, "all methods": {"on_each_member's_sign": {"agree": 2, "disagree": 0}, "on_each_pair's_order": {"agree": 0}}, "DD-r²SCAN against HSE06": {"on_each_member's_sign": {"agree": 2, "disagree": 0}, "on_each_pair's_order": {"agree": 0}, "mean_difference": 0.375, "mean_absolute_difference_as_percent_of_the_mean_size": 28.2, "mean_absolute_difference_in_changes_between_members_as_percent_of_their_mean_size": 205.6}, "HISS against HSE06": {"on_each_member's_sign": {"agree": 2, "disagree": 0}, "on_each_pair's_order": {"agree": 0, "disagree": 0}, "mean_difference": 0.235, "mean_absolute_difference_as_percent_of_the_mean_size": 17.7, "mean_absolute_difference_in_changes_between_members_as_percent_of_their_mean_size": 105.6}}}, {"quantity": "the classical barrier to capturing a hole, in eV, where the level is in the gap and the curves give one under 2.5", "methods_and_checks": ["DFT, in supercells of 120 to 224 sites, with the screened hybrid HSE06, r²SCAN with 1/ε∞ of exact exchange (DD-r²SCAN), the middle-range hybrid HISS and plain r²SCAN. Each has its own band edges and its own curves, along the line between the two charges' minima. A small v is a vacancy. These missed their lab check: half of 16 in HSE06 were 0.12 to 2.3 eV where the measured activation energy is under 0.09, so a high one doesn't show that the real capture is slow."], "members": [{"member": "(+1/0)", "note": "Its own record has further notes. HSE06's and DD-r²SCAN's rest on an extended curve.", "DD-r²SCAN": 0.01}, {"member": "(0/-1)", "note": "Its own record has further notes. DD-r²SCAN's and r²SCAN's rest on an extended curve."}]}]}